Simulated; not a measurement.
{"formula": "TiCuAuZn", "space_group": "F-43m", "property": "relaxed structure and formation energy", "method": {"name": "r²SCAN", "program": "our DFT code", "known_error": "On alloys and other crystals with few anions or none in our tests, it missed measured formation enthalpies by 0.05 eV per atom and volumes by 1.5% on average. Its competing phases and elements may have used any of our builds. Put on one zero, their energies agreed within 0.13 meV per atom in nine of ten, but about one magnetic run in fifty ended in another state."}, "notes": ["A learned potential took the relaxation's first steps, and DFT finished it. No distortion of lower symmetry was looked for, except any that an order of spins or orbitals brings, so the crystal may be unstable against one.", "The values with spin–orbit coupling rest on a further run, with no atom moved. All the others leave it out. In our tests on six compounds, our DFT code and VASP differed by 0.01 eV per atom on average in the coupling's effect on the formation energy.", "The hull is built from a list of measured and predicted phases of these elements, in the same method. Most of those were relaxed by a learned potential and then loosely by DFT, which in a few left the potential's cell as it was.", "In our tests the cohesive energies of 22 transition metals missed by 0.4 eV per atom on average, and a compound carries its elements' errors in proportion.", "The states at the Fermi level are averaged over about 0.1 eV.", "The formation energy is relative to ω-Ti (lower in r²SCAN than its usual form), fcc Cu, fcc Au and hcp Zn.", "Our list of phases has no other structure of this formula, so none was compared."], "values": {"formation_energy_eV_per_atom": -0.243, "energy_above_hull_meV_per_atom": 64, "cohesive_energy_eV_per_atom": 3.61, "band_gap_eV": 0.0, "states_at_fermi_level_per_eV_per_atom": 0.46, "unenhanced_sommerfeld_coefficient_mJ_per_K2_per_mol_of_atoms": 1.09, "density_g_per_cm3": 10.58, "volume_Å3_per_atom": 14.66, "magnetic_order": "none", "formation_energy_with_spin_orbit_eV_per_atom": -0.265, "band_gap_with_spin_orbit_eV": 0.0, "states_at_fermi_level_with_spin_orbit_per_eV_per_atom": 0.49, "dimensions_of_bonding": 3, "is_polar": false, "nearest_neighbours_Å": {"Cu–Au": 2.67, "Ti–Au": 2.67, "Ti–Zn": 2.67}, "neighbours": {"Ti": "4 Au at 2.67 Å, 4 Zn at 2.67 Å and 6 Cu at 3.08 Å", "Cu": "4 Au at 2.67 Å, 4 Zn at 2.67 Å and 6 Ti at 3.08 Å", "Au": "4 Ti at 2.67 Å, 4 Cu at 2.67 Å and 6 Zn at 3.08 Å", "Zn": "4 Ti at 2.67 Å, 4 Cu at 2.67 Å and 6 Au at 3.08 Å"}, "lowest_mixture_of_other_formulas": [{"formula": "TiAuZn", "space_group": "P6_3/mmc", "share_of_atoms": 0.45, "formation_energy_eV_per_atom": -0.401, "structure_is_by_analogy": true}, {"formula": "Cu3Zn", "space_group": "Pm-3m", "share_of_atoms": 0.2, "formation_energy_eV_per_atom": -0.076, "structure_is_by_analogy": true}, {"formula": "TiCu2Zn", "space_group": "Fm-3m", "share_of_atoms": 0.2, "formation_energy_eV_per_atom": -0.19, "structure_is_from": "the Materials Project"}, {"formula": "TiAu2", "space_group": "Cmcm", "share_of_atoms": 0.15, "formation_energy_eV_per_atom": -0.489, "structure_is_from": "our own calculations"}], "energy_above_that_mixture_meV_per_atom": 64}, "structure": {"cell": {"a": 6.168}, "sites": [["Ti", "4a", 0, 0, 0], ["Cu", "4b", 0.5, 0.5, 0.5], ["Au", "4c", 0.25, 0.25, 0.25], ["Zn", "4d", 0.75, 0.75, 0.75]], "relaxed_in": "r²SCAN", "before_relaxation": {"source": "a calculated one from the Open Quantum Materials Database", "space_group": "F-43m", "cell": {"a": 6.219}, "sites": [["Ti", "4a", 0, 0, 0], ["Cu", "4b", 0.5, 0.5, 0.5], ["Au", "4c", 0.25, 0.25, 0.25], ["Zn", "4d", 0.75, 0.75, 0.75]]}}, "notes_on_the_results": {"notes": ["No lower state came from starting with parallel or opposed spins."]}, "run_times": {"relaxation_and_ground_state": ["The learned potential PET-MAD, first guess at the structure, which DFT may not use (4 atoms): 10 s on 4 vCPUs (AMD EPYC).", "Our DFT code, r²SCAN single point, 7 runs: from 5 s (4 atoms, 8×8×8 k-mesh, light settings) to 17 s (8 atoms, 256 k-points, spin-polarised, light settings) on 4 vCPUs (Intel Xeon), summing to 77 s.", "Our DFT code, r²SCAN relaxation, 2 runs (4 atoms, 4 steps): 11 s (9×9×9 k-mesh) and 16 s (15×15×15 k-mesh) on 4 vCPUs (Intel Xeon).", "Our DFT code, r²SCAN single point with band energies (4 atoms, 9×9×9 k-mesh, bands at 132 k-points): 19 s on 4 vCPUs (Intel Xeon).", "Our DFT code, r²SCAN single point with density of states (4 atoms, 13×13×13 k-mesh): 17 s on 4 vCPUs (Intel Xeon).", "Our DFT code, r²SCAN+SOC single point with density of states (4 atoms, 13×13×13 k-mesh): 11 s on 16 vCPUs (Intel Xeon).", "Together these used 13 vCPU-minutes."]}}